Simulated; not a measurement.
{"material": "amorphous La₀.₉Sc₀.₁O₁.₅ on Ga₂AsP", "family": "amorphous insulators on silicon, germanium and other cubic channels", "design": {"channel": "Ga2AsP", "host": "La", "guest": "Sc", "share": 0.1, "nitrogen": 0}, "what": "one cell of amorphous La₀.₉Sc₀.₁O₁.₅", "formula": "La34Sc4O57", "method": "Quenched from the melt with the learned potential PET-MAD, which also gave the vibrations, and relaxed with its cell in r²SCAN (our DFT code). The gap with vibrations is from one snapshot, so its difference from the gap at rest is noisy. A gap is at Γ. It passes over one filled level for every 20 anions, and up to as many empty ones that are spread over fewer than ten atoms. The optical permittivity is from r²SCAN in VASP.", "check_against_measurements": {"summary": "This method failed its check, against internal photoemission from one group on 12 channels and photoemission from seven groups on silicon. Between channels, a change in the insulator's conduction edge over the channel's valence edge was 0.68 eV off (root mean square), where 0.5 was allowed and predicting no change gives 0.70. A change of insulator was 0.69 eV off for electrons, against 0.64, and 0.87 for holes, against 0.92. Without silica, both were about twice as far off as predicting no change. Against internal photoemission, the conduction edges of insulators other than silica lay 0.5 eV too low on silicon, on average, and 0.5 eV too high on germanium. Barriers for holes were 0.7 eV too high on average, and Al₂O₃'s and HfO₂'s on silicon 0.9 to 2.3 eV too high. Nine of the alloy channels weren't compared, SiGe among them. The channel's gap, which the barrier for electrons subtracts, is unchecked, as are the density, the permittivity and the bonds.", "properties": {}}, "caveats": ["By our own rule, a cell is partly crystallised if its cations' strongest Bragg peak is over half a perfect crystal's. Glassy ones have 0.15 to 0.4 of it, and some lie between.", "The hybrid's gaps of these glasses can miss those of real films by about 2 eV either way. Silica's is 9.9 eV against a measured 8.9 (Afanas'ev and Stesmans, 2000)."], "quench_ps": 13.8, "partly_crystallised": false, "density_g_cm3": 5.88, "optical_permittivity_zz": 4.178, "gap_ev": {"r2scan": 3.885, "hse06": 4.883, "dielectric_dependent_pbe0": 5.53, "dielectric_dependent_pbe0_with_vibrations": 5.219}, "cations": {"La": {"anions_around": 6.235, "median_bond_angstrom": 2.444}, "Sc": {"anions_around": 5.25, "median_bond_angstrom": 2.104}}, "largest_force_left_ev_angstrom": 0.022, "structure_from_learned_potential": {"lattice_angstrom": [[11.783, 0.0, 0.0], [0.0, 11.783, 0.0], [0.0, 0.0, 11.783]], "sites_fractional": [["O", 0.0567, 0.7952, 0.5808], ["O", 0.7608, 0.4169, 0.838], ["Sc", 0.0569, 0.3976, 0.5545], ["La", 0.8951, 0.524, 0.7505], ["La", 0.4231, 0.5026, 0.7741], ["O", 0.1857, 0.3316, 0.4714], ["La", 0.6182, 0.7507, 0.8638], ["O", 0.4081, 0.8494, 0.5313], ["La", 0.2217, 0.8455, 0.8863], ["La", 0.6363, 0.3342, 0.6982], ["La", 0.2101, 0.9125, 0.5325], ["La", 0.4307, 0.7666, 0.3508], ["O", 0.074, 0.2215, 0.9149], ["O", 0.38, 0.9106, 0.2123], ["La", 0.876, 0.2611, 0.9047], ["Sc", 0.1342, 0.6663, 0.6824], ["La", 0.7989, 0.9263, 0.3796], ["O", 0.6002, 0.8987, 0.3692], ["O", 0.7638, 0.4685, 0.5843], ["O", 0.0234, 0.5627, 0.592], ["O", 0.5495, 0.1492, 0.1806], ["La", 0.5393, 0.4525, 0.3319], ["La", 0.8845, 0.9511, 0.0383], ["O", 0.5869, 0.743, 0.0912], ["O", 0.0194, 0.3422, 0.7146], ["La", 0.6996, 0.4949, 0.0094], ["O", 0.2529, 0.7862, 0.6912], ["O", 0.7744, 0.6809, 0.7367], ["Sc", 0.4245, 0.7883, 0.6935], ["O", 0.7513, 0.9884, 0.5847], ["O", 0.0778, 0.0815, 0.5394], ["La", 0.4086, 0.1279, 0.8324], ["La", 0.993, 0.6801, 0.4151], ["La", 0.1703, 0.8586, 0.207], ["La", 0.4045, 0.6309, 0.06], ["O", 0.5466, 0.5735, 0.9125], ["La", 0.025, 0.6537, 0.0276], ["O", 0.2073, 0.7821, 0.383], ["O", 0.9501, 0.8007, 0.2542], ["La", 0.8747, 0.1381, 0.5867], ["La", 0.2229, 0.4546, 0.3014], ["La", 0.7528, 0.19, 0.2044], ["La", 0.3695, 0.1219, 0.2755], ["O", 0.7944, 0.3377, 0.0745], ["O", 0.8398, 0.604, 0.0998], ["O", 0.992, 0.4736, 0.9435], ["O", 0.2765, 0.2656, 0.7423], ["O", 0.0895, 0.9436, 0.031], ["O", 0.3749, 0.5841, 0.2616], ["O", 0.7698, 0.202, 0.7413], ["O", 0.9426, 0.0293, 0.754], ["O", 0.7857, 0.8709, 0.8894], ["O", 0.5522, 0.4629, 0.1386], ["La", 0.5459, 0.9963, 0.5408], ["La", 0.0515, 0.1827, 0.36], ["O", 0.333, 0.4602, 0.973], ["O", 0.3283, 0.1676, 0.0303], ["La", 0.9661, 0.4069, 0.1672], ["O", 0.2299, 0.5332, 0.7369], ["O", 0.7273, 0.352, 0.3271], ["O", 0.1754, 0.0511, 0.2679], ["O", 0.2582, 0.0115, 0.7755], ["Sc", 0.8351, 0.4313, 0.4276], ["O", 0.5236, 0.1585, 0.6677], ["O", 0.1472, 0.3038, 0.2081], ["O", 0.9327, 0.3014, 0.4926], ["O", 0.404, 0.764, 0.8729], ["O", 0.5206, 0.6525, 0.6811], ["O", 0.7493, 0.9363, 0.1781], ["O", 0.5859, 0.6436, 0.3705], ["O", 0.5401, 0.0103, 0.9319], ["O", 0.5152, 0.3158, 0.8651], ["O", 0.8121, 0.5922, 0.3733], ["O", 0.835, 0.776, 0.5087], ["La", 0.4548, 0.3148, 0.0492], ["La", 0.6933, 0.0319, 0.8101], ["O", 0.9545, 0.1888, 0.1681], ["O", 0.5601, 0.8922, 0.7172], ["O", 0.3743, 0.0872, 0.4638], ["La", 0.1371, 0.1411, 0.079], ["O", 0.0085, 0.4657, 0.3683], ["La", 0.167, 0.3977, 0.8688], ["La", 0.5567, 0.9512, 0.1159], ["La", 0.3581, 0.2693, 0.5514], ["La", 0.8971, 0.8418, 0.6938], ["O", 0.3894, 0.3213, 0.3291], ["O", 0.2197, 0.7338, 0.0508], ["O", 0.0456, 0.7123, 0.8211], ["O", 0.4841, 0.4114, 0.5872], ["La", 0.685, 0.65, 0.5494], ["O", 0.8568, 0.1069, 0.377], ["O", 0.7854, 0.1042, 0.9831], ["La", 0.1132, 0.1355, 0.7342], ["La", 0.7364, 0.7078, 0.2276], ["O", 0.1011, 0.5457, 0.1605]]}, "structure_after_r2scan": {"lattice_angstrom": [[11.864, -0.224, -0.175], [-0.224, 12.162, 0.191], [-0.175, 0.191, 11.388]], "sites_fractional": [["O", 0.0418, 0.7835, 0.5662], ["O", 0.7773, 0.4066, 0.8214], ["Sc", 0.0598, 0.3986, 0.5622], ["La", 0.885, 0.5482, 0.7526], ["La", 0.4308, 0.4949, 0.7607], ["O", 0.1933, 0.3518, 0.4814], ["La", 0.6449, 0.7306, 0.855], ["O", 0.3917, 0.8288, 0.5343], ["La", 0.2239, 0.8823, 0.8925], ["La", 0.652, 0.3308, 0.6705], ["La", 0.2159, 0.9169, 0.5065], ["La", 0.4314, 0.7378, 0.3402], ["O", 0.0821, 0.2568, 0.9186], ["O", 0.3854, 0.9012, 0.2182], ["La", 0.8835, 0.2467, 0.8831], ["Sc", 0.1349, 0.6953, 0.6912], ["La", 0.7592, 0.9253, 0.3619], ["O", 0.5911, 0.8389, 0.4176], ["O", 0.7732, 0.5033, 0.5747], ["O", 0.0726, 0.5313, 0.6851], ["O", 0.6081, 0.0565, 0.2525], ["La", 0.5772, 0.4118, 0.3612], ["La", 0.8887, 0.9296, 0.0351], ["O", 0.5355, 0.7307, 0.1447], ["O", 0.9989, 0.2991, 0.6921], ["La", 0.6638, 0.4442, 0.9922], ["O", 0.2366, 0.8473, 0.698], ["O", 0.7838, 0.7056, 0.7125], ["Sc", 0.4026, 0.7707, 0.7083], ["O", 0.7656, 0.9753, 0.5732], ["O", 0.1018, 0.0824, 0.5343], ["La", 0.4215, 0.1848, 0.8724], ["La", 0.9938, 0.6978, 0.3782], ["La", 0.179, 0.8676, 0.1957], ["La", 0.3813, 0.6493, 0.0295], ["O", 0.5344, 0.5791, 0.9209], ["La", 0.009, 0.6687, 0.0294], ["O", 0.1976, 0.7602, 0.3679], ["O", 0.9817, 0.7956, 0.1858], ["La", 0.8635, 0.1543, 0.5547], ["La", 0.1916, 0.5045, 0.3307], ["La", 0.7768, 0.1704, 0.1861], ["La", 0.4041, 0.0999, 0.2727], ["O", 0.8038, 0.321, 0.0617], ["O", 0.7803, 0.6296, 0.0092], ["O", 0.0039, 0.4889, 0.9513], ["O", 0.2853, 0.3015, 0.7391], ["O", 0.0888, 0.9606, 0.0286], ["O", 0.3471, 0.5643, 0.2354], ["O", 0.7648, 0.1868, 0.7281], ["O", 0.9611, 0.0448, 0.7631], ["O", 0.7832, 0.8808, 0.8716], ["O", 0.5548, 0.4077, 0.1575], ["La", 0.5306, 0.9744, 0.5504], ["La", 0.0809, 0.1866, 0.3523], ["O", 0.3132, 0.4694, 0.9595], ["O", 0.3511, 0.192, 0.0848], ["La", 0.9747, 0.398, 0.1381], ["O", 0.2902, 0.6313, 0.7351], ["O", 0.7213, 0.2989, 0.4701], ["O", 0.197, 0.056, 0.2616], ["O", 0.2484, 0.0745, 0.8735], ["Sc", 0.8413, 0.4287, 0.4349], ["O", 0.5152, 0.1522, 0.6837], ["O", 0.1652, 0.353, 0.2132], ["O", 0.957, 0.3059, 0.445], ["O", 0.4041, 0.798, 0.8938], ["O", 0.5282, 0.6556, 0.687], ["O", 0.7396, 0.8711, 0.1602], ["O", 0.5795, 0.6034, 0.3688], ["O", 0.5385, 0.0493, 0.9478], ["O", 0.5394, 0.3492, 0.8513], ["O", 0.7842, 0.4801, 0.2812], ["O", 0.806, 0.7374, 0.3908], ["La", 0.363, 0.3743, 0.1401], ["La", 0.6706, 0.0337, 0.8106], ["O", 0.9831, 0.1986, 0.1638], ["O", 0.5539, 0.8817, 0.7241], ["O", 0.367, 0.0661, 0.474], ["La", 0.1549, 0.1411, 0.0603], ["O", 0.0023, 0.5179, 0.4493], ["La", 0.1581, 0.4237, 0.845], ["La", 0.554, 0.9242, 0.1057], ["La", 0.3631, 0.2566, 0.5464], ["La", 0.9063, 0.8712, 0.6982], ["O", 0.4158, 0.2854, 0.3398], ["O", 0.2021, 0.7421, 0.0438], ["O", 0.0404, 0.7429, 0.823], ["O", 0.4902, 0.4034, 0.5692], ["La", 0.6688, 0.6724, 0.538], ["O", 0.8726, 0.0894, 0.3553], ["O", 0.7965, 0.0912, 0.0001], ["La", 0.1233, 0.1483, 0.7296], ["La", 0.713, 0.6652, 0.2071], ["O", 0.0469, 0.5682, 0.2061]]}, "run_times": ["r²SCAN and HSE06 on the channel's crystal in our DFT code (8 atoms): 49 s on 16 vCPUs (AMD EPYC).", "melt, quench and vibrations of the glass with PET-MAD, 6 runs (95 atoms): 1,626 to 1,825 s each on 4 vCPUs (AMD EPYC).", "r²SCAN relaxation of the glass in our DFT code, 6 runs (95 atoms): 167 to 710 s each on 16 vCPUs (AMD EPYC, Intel Xeon).", "levels of the glass in our DFT code, once with HSE06 and twice with dielectric-dependent PBE0, 6 runs (95 atoms): 281 to 521 s each on 16 vCPUs (AMD EPYC).", "melt and quench of the insulator on the channel with PET-MAD, 10 runs (210 atoms): 858 to 1,467 s each on 16 vCPUs (AMD EPYC).", "r²SCAN relaxation of the stack in our DFT code, 10 runs (210 atoms): 253 to 633 s each on 16 vCPUs (AMD EPYC, Intel Xeon)."]}